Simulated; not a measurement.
{"formula": "La4SnAs2S", "space_group": "P2/m", "property": "Bader charges", "method": {"name": "r²SCAN+rVV10, with Bader's analysis of the density", "program": "our DFT code", "known_error": "In our tests on over 100 crystals, our DFT code's and VASP's mean charges of an element differed by 0.01 e in the median, and by about 0.3 e at most, in perchlorates, where our DFT code's match a calculation with all the electrons."}, "notes": ["Sites are numbered by element in the order of the structure's list, and are given only where an element's atoms differ by 0.05 e or more.", "A Bader charge is not an oxidation state: in a salt it's usually smaller, and in an alloy it also counts how the atoms share the space.", "Our own script averages the atoms' charges, and gives any maximum of the density on a bond between two like atoms of a non-metal or metalloid to those atoms.", "Electrons between the atoms, as in an electride, count as an atom's unless the density has a maximum there.", "The values leave out spin–orbit coupling."], "values": {"mean_charges_e": {"La": 1.61, "Sn": -1.6, "As": -1.7, "S": -1.44}, "charges_of_unlike_sites_e": {"La1": 1.66, "La2": 1.56}, "mean_basin_volumes_Å3": {"La": 23.6, "Sn": 41.4, "As": 35.6, "S": 32.1}}, "structure": {"cell": {"a": 7.606, "b": 4.37, "c": 7.629, "beta": 109.28}, "sites": [["La", "2m", 0.2524, 0, 0.7442], ["La", "2n", 0.2603, 0.5, 0.259], ["Sn", "1a", 0, 0, 0], ["As", "1f", 0, 0.5, 0.5], ["As", "1g", 0.5, 0, 0.5], ["S", "1e", 0.5, 0.5, 0]], "relaxed_in": "r²SCAN+rVV10", "starting_structure": "a calculated one from the Alexandria database"}, "ground_state": {"method": "r²SCAN+rVV10", "program": "our DFT code", "energy_above_hull_meV_per_atom": 69, "magnetic_order": "none"}, "run_times": {"this_property": ["Our DFT code, r²SCAN+rVV10 single point with Bader charges (8 atoms, 384 k-points): 15 s on 16 vCPUs (AMD EPYC)."]}}